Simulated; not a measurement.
{"formula": "CsTlTeF6", "space_group": "P3", "property": "refractive index and optical absorption", "method": {"name": "r²SCAN with spin–orbit coupling, by independent particles, with the shift that would give HSE06's gap without the coupling, and without excitons, local fields or phonons", "program": "dft", "known_error": "In our tests it missed 15 measured gaps of compounds of Tl, Pb or Bi by 0.4 eV on average, mostly too low, and eight refractive indices were 4% too high."}, "notes": ["Each transition is smeared by 0.1 eV, which limits how well an onset is placed.", "In our tests on five halides of Tl or Pb, HSE06's gap with the coupling was 0.4 to 1.0 eV narrower than the measured one.", "The remaining notes are on the crystal's structure and ground state.", "Without spin–orbit coupling, the gap in r²SCAN of a halide of Tl or Pb is typically about 10% too narrow.", "With spin–orbit coupling a gap in r²SCAN is usually too narrow, so it needn't be nearer the real one than the gap without."], "structure": {"cell": {"a": 6.683, "c": 4.385}, "sites": [["Cs", "1a", 0, 0, 0], ["Tl", "1b", "1/3", "2/3", 0.4152], ["Te", "1c", "2/3", "1/3", 0.7536], ["F", "3d", 0.023, 0.4567, 0.878], ["F", "3d", 0.412, 0.2431, 0.4618]], "relaxed_in": "r²SCAN", "starting_structure": "a calculated one from the Alexandria database"}, "values": {"refractive_index_at_long_wavelengths": 1.71, "electronic_permittivity": 2.91, "refractive_index_at_589_nm": 1.74, "refractive_index_at_589_nm_by_polarisation": {"across c": 1.76, "along c": 1.69}, "birefringence_at_long_wavelengths": 0.066, "birefringence_at_589_nm": 0.074, "abbe_number": 34, "onset_of_direct_absorption_at_1_per_μm_eV": 5.37, "onset_above_band_gap_eV": 0.17, "onset_of_direct_absorption_at_10_per_μm_eV": 5.63, "direct_absorption_at_589_nm_per_μm": 0, "efficiency_of_an_ideal_solar_cell_0.5_μm_thick_by_direct_absorption_percent": 0.0}, "ground_state": {"method": "r²SCAN", "program": "dft", "energy_above_hull_meV_per_atom": 45, "magnetic_order": "none"}, "notes_on_the_results": {"notes": ["Every transition is moved up by 0.79 eV, which without the coupling would make the least direct gap 5.78 eV, as in HSE06. The coupling narrows r²SCAN's least direct gap by 0.41 eV, to 4.58 eV, which the shift makes 5.37 eV. It narrows r²SCAN's band gap by 0.25 eV, and the same change turns the 5.45 eV in HSE06 into 5.20 eV.", "Some polarisation reaches 1 per μm at 5.37 eV, and at 5.52 eV all of them do, a spread of 0.15 eV. By axis, it is first reached at 5.37 eV across c and 5.52 eV along c.", "Up to 12 eV, the mean ε₂, smoothed by 0.1 eV, has peaks of 3.5 at 6.1 eV, 3.4 at 6.8 eV, 2.6 at 8.1 eV and 2.8 at 9.3 eV.", "Without the coupling, by the same functional and shift, absorption would reach 1 per μm at 5.78 eV, which is 0.33 eV above its band gap of 5.45 eV; the spread between polarisations would be 0.11 eV; the index at 589 nm would be 1.73; the Abbe number would be 35.6; a film's efficiency would be 0.0%."]}, "run_times": {"this_property": ["r²SCAN single point (9 atoms, 48 k-points): 9 s on 4 vCPUs (Intel Xeon).", "HSE06 single point with band energies (9 atoms, 36 k-points, bands at 3 k-points): 31 s on 16 vCPUs (Intel Xeon).", "r²SCAN+SOC single point with band energies (9 atoms, 48 k-points, with a search for the band edges over many further k-points): 5 s on 16 vCPUs (AMD EPYC).", "r²SCAN+SOC single point with independent-particle optics (9 atoms, 72 k-points, 4,608-point k-mesh for the optics, 148 bands): 3.0 min on 16 vCPUs (AMD EPYC).", "r²SCAN single point with independent-particle optics (9 atoms, 72 k-points, 4,608-point k-mesh for the optics, 74 bands): 1.8 min on 16 vCPUs (Intel Xeon).", "r²SCAN single point with independent-particle optics (9 atoms, 144 k-points, 74 bands, k·p interpolation between the k-points): 1.8 min on 4 vCPUs (Intel Xeon).", "Together these used 94 vCPU-minutes."]}}